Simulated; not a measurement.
{"formula": "Ti2Ni3Pt4", "space_group": "C2/m", "property": "relaxed structure and formation energy", "method": {"name": "r²SCAN", "program": "dft", "known_error": "On magnetic metals in our tests, it missed measured formation enthalpies by 0.08 eV per atom and volumes by 2% on average. Its competing phases and elements may have used any of our builds. Put on one zero, their energies agreed within 0.13 meV per atom in nine of ten, but about one magnetic run in fifty ended in another state."}, "notes": ["A learned potential took the relaxation's first steps, and DFT finished it. No distortion of lower symmetry was looked for, except any that an order of spins or orbitals brings, so the crystal may be unstable against one.", "The values with spin–orbit coupling rest on a further run, with no atom moved and the spins started along c. All the others leave it out.", "The hull is built from a list of measured and predicted phases of these elements, in the same method. Most of those were relaxed by a learned potential and then loosely by DFT, which in a few left the potential's cell as it was.", "In our tests the cohesive energies of 22 transition metals missed by 0.4 eV per atom on average, and a compound carries its elements' errors in proportion.", "The states at the Fermi level are averaged over about 0.1 eV.", "A label such as Ni1 counts that element's sites, in the structure's order.", "The formation energy is relative to ω-Ti (lower in r²SCAN than its usual form), ferromagnetic fcc Ni and fcc Pt.", "Our list of phases has no other structure of this formula, so none was compared.", "r²SCAN can give a metal moments that are too large, or that the real one lacks, and can choose the wrong order."], "caution": "Some of these results are doubtful; see the notes after them.", "values": {"formation_energy_eV_per_atom": -0.657, "energy_above_hull_meV_per_atom": 73, "cohesive_energy_eV_per_atom": 5.77, "band_gap_eV": 0.0, "states_at_fermi_level_per_eV_per_atom": 0.75, "unenhanced_sommerfeld_coefficient_mJ_per_K2_per_mol_of_atoms": 1.76, "density_g_per_cm3": 14.22, "volume_Å3_per_atom": 13.65, "magnetic_order": "ferromagnetic", "kind_of_order_is_decided_in_this_method": false, "net_moment_μB_per_formula_unit": 1.27, "formation_energy_with_spin_orbit_eV_per_atom": -0.649, "band_gap_with_spin_orbit_eV": 0.0, "states_at_fermi_level_with_spin_orbit_per_eV_per_atom": 0.79, "dimensions_of_bonding": 3, "is_polar": false, "nearest_neighbours_Å": {"Ti–Ni": 2.56, "Ni–Pt": 2.61}, "neighbours": {"Ti": "5 Ni (1 at 2.56 and 4 at 2.73 Å) and 7 Pt at 2.65 to 2.72 Å [cuboctahedron]", "Ni1": "8 Pt (2 at 2.66, 4 at 2.67 and 2 at 2.70 Å) and 4 Ti at 2.73 Å [cuboctahedron]", "Ni2": "3 Ti (1 at 2.56 and 2 at 2.73 Å), 6 Pt at 2.61 to 2.75 Å and 3 Ni at 2.63 Å [cuboctahedron]", "Pt1": "6 Ni at 2.61 to 2.74 Å, 3 Ti (2 at 2.65 and 1 at 2.72 Å) and 3 Pt (1 at 2.66 and 2 at 2.73 Å) [cuboctahedron]", "Pt2": "4 Ni (2 at 2.67, 1 at 2.70 and 1 at 2.75 Å), 4 Ti (3 at 2.68 and 1 at 2.70 Å) and 4 Pt (2 at 2.71 and 2 at 2.73 Å) [cuboctahedron]"}, "shortest_distances_of_other_pairs_Å": {"Ti–Ti": 3.83}, "lowest_mixture_of_other_formulas": [{"formula": "TiNiPt2", "space_group": "P4/mmm", "share_of_atoms": 0.889, "formation_energy_eV_per_atom": -0.821, "structure_is_from": "Alexandria"}, {"formula": "Ni", "share_of_atoms": 0.111}], "energy_above_that_mixture_meV_per_atom": 73}, "structure": {"cell": {"a": 8.436, "b": 3.827, "c": 7.98, "beta": 107.47}, "sites": [["Ti", "4i", 0.3295, 0, 0.7739], ["Ni", "2a", 0, 0, 0], ["Ni", "4i", 0.3366, 0, 0.4557], ["Pt", "4i", 0.0086, 0, 0.3365], ["Pt", "4i", 0.3352, 0, 0.1113]], "relaxed_in": "r²SCAN", "before_relaxation": {"source": "a calculated one from the Alexandria database", "space_group": "C2/m", "cell": {"a": 8.517, "b": 3.87, "c": 8.03, "beta": 107.94}, "sites": [["Ti", "4i", 0.3281, 0, 0.7725], ["Ni", "2a", 0, 0, 0], ["Ni", "4i", 0.3388, 0, 0.454], ["Pt", "4i", 0.0109, 0, 0.3371], ["Pt", "4i", 0.3362, 0, 0.1113]]}}, "notes_on_the_results": {"notes": ["The magnetic order is undecided, since the lowest states are too close to rank with confidence."]}, "run_times": {"relaxation_and_ground_state": ["The learned potential PET-OMat, first guess at the structure, which DFT may not use (9 atoms): 8 s on 4 vCPUs (Intel Xeon).", "r²SCAN single point, 2 runs (9 atoms): 6 s (288 k-points, light settings) and 7 s (72 k-points, spin-polarised) on 4 vCPUs (AMD EPYC).", "r²SCAN single point, 12 runs (spin-polarised): from 5 s (9 atoms, 288 k-points, light settings) to 73 s (18 atoms, 150 k-points, light settings) on 16 vCPUs, summing to 6.3 min.", "r²SCAN relaxation (9 atoms, 320 k-points, spin-polarised, 5 steps): 46 s on 16 vCPUs (Intel Xeon).", "r²SCAN single point, 6 runs (spin-polarised, light settings): from 90 s (18 atoms, 150 k-points) to 15 min (36 atoms, 96 k-points) on 16 vCPUs (Intel Xeon), summing to 30 min.", "r²SCAN single point with band energies (9 atoms, 784 k-points, bands at 514 k-points, spin-polarised): 27 s on 16 vCPUs (AMD EPYC).", "r²SCAN single point with density of states (9 atoms, 192 k-points, 1,536-point k-mesh for the density of states, spin-polarised): 26 s on 16 vCPUs (AMD EPYC).", "r²SCAN+SOC single point with density of states (9 atoms, 192 k-points, 1,536-point k-mesh for the density of states): 96 s on 16 vCPUs (AMD EPYC).", "Together these used 11 vCPU-hours."]}}